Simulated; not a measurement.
{"formula": "Na3Gd(BO3)2", "space_group": "P2_1/c", "property": "magnetic ground state among collinear orders", "method": {"name": "r²SCAN", "program": "dft", "known_error": "On compounds whose moments are Gd's in our tests, it told rightly whether a magnet has a net moment or is an antiferromagnet in 74 of 88, and gave a net moment to 14 of the 68 antiferromagnets. Its competing phases and elements may have used any of our builds. Put on one zero, their energies agreed within 0.13 meV per atom in nine of ten, but about one magnetic run in fifty ended in another state."}, "notes": ["The moments are spins alone, and a site's is that within a sphere whose radius is about 0.4 of its atom's shortest bond.", "The gap in r²SCAN is typically 20 to 30% too narrow, by our tests."], "caution": "Some of these results are doubtful; see the notes after them.", "structure": {"cell": {"a": 6.509, "b": 8.681, "c": 11.936, "beta": 122.56}, "sites": [["Na", "4e", 0.0779, 0.1846, 0.1034], ["Na", "4e", 0.0845, 0.0575, 0.3903], ["Na", "4e", 0.3284, 0.7332, 0.8453], ["Gd", "4e", 0.489, 0.6153, 0.6454], ["B", "4e", 0.0825, 0.1017, 0.8631], ["B", "4e", 0.3698, 0.5696, 0.1276], ["O", "4e", 0.1184, 0.6044, 0.629], ["O", "4e", 0.1247, 0.2165, 0.7978], ["O", "4e", 0.2511, 0.5187, 0.4157], ["O", "4e", 0.2881, 0.0788, 0.6184], ["O", "4e", 0.3213, 0.655, 0.0193], ["O", "4e", 0.4976, 0.6367, 0.2527]], "relaxed_in": "r²SCAN", "starting_structure": "a measured one from the Crystallography Open Database"}, "values": {"magnetic_order": "ferromagnetic", "kind_of_order_is_decided_in_this_method": false, "net_moment_μB_per_formula_unit": 7.0, "magnetisation_T": 0.57, "site_moments_μB": {"Gd": 6.87}, "list_of_orders": [{"order": "spins opposed in none of the Gd–Gd pairs at 4.08 Å, all at 4.97 Å and none at 5.73 Å", "energy_meV_per_magnetic_atom": -0.1}, {"order": "spins opposed in none of the Gd–Gd pairs at 4.08 Å, all at 4.97 Å and all at 5.73 Å", "energy_meV_per_magnetic_atom": 0.0}, {"order": "spins opposed in none of the Gd–Gd pairs at 4.08 Å, half at 4.97 Å and none at 5.73 Å", "energy_meV_per_magnetic_atom": 0.0}, {"order": "spins opposed in none of the Gd–Gd pairs at 4.08 Å, half at 4.97 Å and all at 5.73 Å", "energy_meV_per_magnetic_atom": 0.0}, {"order": "parallel spins", "energy_meV_per_magnetic_atom": 0}]}, "ground_state": {"method": "r²SCAN", "program": "dft", "energy_above_hull_meV_per_atom": 0}, "notes_on_the_results": {"notes": ["By their coarse meshes of k-points, the list's energies can be several meV off.", "The lowest orders that were compared lie within 1 meV per magnetic atom of each other, so in this method the crystal would order only below about 10 K, if at all, unless other pairs of spins couple more strongly.", "The magnetic order is undecided, since the lowest states are too close to rank with confidence. One of them has opposed spins and no net moment, and the values are for another. The pairs that O bridges at over 140° are Gd–O–Gd at 4.97 Å (178°).", "No state is clearly lower than this one, of those found from 13 collinear starts. The list's distances and energies, per Gd, are from rougher runs with fewer k-points, on the structure relaxed from parallel spins. With the full k-points, and relaxed only where that promised a gain, the best other state lies 0.1 meV per Gd lower. That is so slight that parallel spins are shown by convention. In the rougher runs, an opposed order at 0.0 meV per Gd has a gap in r²SCAN that is 0.08 eV wider than parallel spins'. The list leaves out further states, from 0.0 up."]}}